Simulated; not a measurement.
{"formula": "LuPd2Si2", "space_group": "I4/mmm", "property": "orbital make-up of the electronic states", "method": {"name": "r²SCAN, with Löwdin's projections of the states", "program": "our DFT code", "known_error": "In our tests on 61 crystals, our DFT code and VASP agreed within 0.05 eV on a centre and 1 point on a share nine times in ten, but another choice of orbitals often changes a share by 10 to 60% of itself, and typically moves a centre by 0.1 eV, or by 0.3 for an early metal's d and 0.7 for a metal's p."}, "notes": ["Our DFT code projects the states on free atoms' orbitals, made orthogonal by Löwdin's method, and our own script averages over energy, so counts and shares are approximate.", "A shell's centre is the mean energy of the middle 80% of its filled states, over all its element's atoms, and its marks are the means around their 10% and 90% points. Its count includes its share of the bonds, so a formally empty shell has one too.", "Energies are from the Fermi level, and states are counted down to −12 eV, or −17 for Lu 5d and Si 3p. A shell may have gaps between its marks, so its centre is a mean and needn't be a level. Weight in a distant band can pull a mark far out, and the centre too.", "Densities of states are of both spins, and are converged to about 5%, except beside narrow peaks and in dips. Those at the Fermi level are averaged over about 0.1 eV, so beside a steep edge they take in its tail.", "The rest of the states lies in shells that aren't named, such as most elements' outer s, or in no orbital, as between the atoms. Most metals' empty p shells aren't projected on, so their neighbours' counts and shares take in part of that weight.", "The d shell of Lu is wide enough to take in part of the neighbours' states, so its weight in the filled states and at the Fermi level can be too high.", "r²SCAN puts Lu's filled 4f levels too high, so their centre is too shallow.", "These states are calculated without spin–orbit coupling, which would split Lu 4f."], "structure": {"cell": {"a": 4.077, "c": 9.932}, "sites": [["Lu", "2a", 0, 0, 0], ["Pd", "4d", 0, 0.5, 0.25], ["Si", "4e", 0, 0, 0.385]], "relaxed_in": "r²SCAN", "starting_structure": "a calculated one from the Materials Project"}, "values": {"filled_shells": {"Lu 5d": {"electrons_per_atom": 2.1, "centre_eV": -2.99, "lower_mark_eV": -8.5, "upper_mark_eV": -0.3}, "Lu 4f": {"electrons_per_atom": 14.0, "centre_eV": -5.22, "lower_mark_eV": -5.3, "upper_mark_eV": -5.1}, "Pd 4d": {"electrons_per_atom": 9.3, "centre_eV": -4.08, "lower_mark_eV": -6.0, "upper_mark_eV": -2.0}, "Si 3p": {"electrons_per_atom": 3.0, "centre_eV": -3.9, "lower_mark_eV": -7.0, "upper_mark_eV": -0.7}}, "states_at_the_fermi_level_per_eV_per_atom": 0.42, "mean_states_per_eV_per_atom_in_ranges_from_the_fermi_level": {"−1.5 to 0 eV": 0.49, "−0.3 to 0 eV": 0.57, "0 to 0.3 eV": 0.37, "0 to 1.5 eV": 0.3}, "shares_at_the_fermi_level_percent": {"Pd 4d": 30, "Si 3p": 30, "Lu 5d": 27, "the rest": 13}, "states_at_the_fermi_level_per_eV_per_atom_of_its_element": {"Lu 5d": 0.56, "Lu 4f": 0.002, "Pd 4d": 0.32, "Si 3p": 0.31}}, "ground_state": {"method": "r²SCAN", "program": "our DFT code", "energy_above_hull_meV_per_atom": 0, "magnetic_order": "none"}, "notes_on_the_results": {"notes": ["Within 1.5 eV of the Fermi level the density of states, per eV and atom and averaged over about 0.1 eV, is highest (0.66) at −0.25 eV. Within 1.5 eV of the Fermi level it is lowest (0.19) at the upper end of that range."]}, "run_times": {"this_property": ["Our DFT code, r²SCAN single point with density of states (5 atoms, 10×10×10 k-mesh, 17×17×17 k-mesh for the density of states): 29 s on 4 vCPUs (AMD EPYC)."]}}